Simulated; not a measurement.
{"formula": "Mn2Al4Si5O18", "space_group": "Cccm", "property": "electric field gradients and quadrupole couplings", "method": {"name": "r²SCAN+U (U = 1.7 eV on Mn)", "program": "dft", "known_error": "In our tests on 74 crystals, none a known magnet or with a U, 83 quadrupole couplings lay typically 10% from the measured ones, but small ones can be far off, and in four salts with nearly degenerate d orbitals Fe's Mössbauer splittings were mostly 1.6 to 3 times too large."}, "notes": ["The gradients are for atoms at rest. Vzz is the tensor's principal value of largest size. A coupling is the size of eQVzz/h, for the isotope's tabulated quadrupole moment Q (Stone, IAEA, INDC(NDS)-0833, 2021). A site's number counts its element's sites in the structure's order.", "The gradients are those of the magnetic state, whose order, uneven filling of the orbitals or slight distortion can give a site a gradient or an asymmetry that the structure's symmetry forbids. Where it makes a site's atoms differ, the largest is given. An NQR line leaves out the hyperfine field of that order, which would split it.", "The remaining notes are on the crystal's structure and ground state.", "In our tests on oxides of divalent Mn or Ni, the gap in r²SCAN with a U was mostly too narrow, by up to 1.8 eV.", "r²SCAN+U can choose the wrong magnetic order, or give one to a crystal that really has none."], "caution": "Some of these results are doubtful; see the notes after them.", "structure": {"cell": {"a": 9.895, "b": 17.45, "c": 9.308}, "sites": [["Mn", "8h", 0, 0.1628, 0.25], ["Al", "8k", 0.25, 0.25, 0.25], ["Al", "8l", 0.1941, 0.9523, 0], ["Si", "4a", 0, 0, 0.25], ["Si", "8l", 0.0815, 0.6884, 0], ["Si", "8l", 0.2314, 0.365, 0], ["O", "8l", 0.0744, 0.3385, 0], ["O", "8l", 0.1864, 0.6192, 0], ["O", "8l", 0.2482, 0.455, 0], ["O", "16m", 0.0862, 0.0594, 0.3491], ["O", "16m", 0.106, 0.2574, 0.3586], ["O", "16m", 0.1973, 0.1736, 0.1417]], "relaxed_in": "r²SCAN+U (U = 1.7 eV on Mn)", "starting_structure": "a measured one from the Crystallography Open Database"}, "values": {"sites": {"Mn": {"Vzz_1e21_V_per_m2": 4.27, "asymmetry": 0.28, "isotope": "55Mn", "quadrupole_coupling_size_MHz": 34.1, "highest_NQR_line_MHz": 10.1}, "Al1": {"Vzz_1e21_V_per_m2": 1.73, "asymmetry": 0.14, "Vzz_axis": "at 60° to its shortest bond (to O)", "isotope": "27Al", "quadrupole_coupling_size_MHz": 6.12, "highest_NQR_line_MHz": 1.83}, "Al2": {"Vzz_1e21_V_per_m2": -1.53, "asymmetry": 0.44, "Vzz_axis": "at 24° to its shortest bond (to O)", "isotope": "27Al", "quadrupole_coupling_size_MHz": 5.44, "highest_NQR_line_MHz": 1.57}, "Si1": {"Vzz_1e21_V_per_m2": 1.4, "asymmetry": 0.4}, "Si2": {"Vzz_1e21_V_per_m2": -1.31, "asymmetry": 0.03}, "Si3": {"Vzz_1e21_V_per_m2": -2.41, "asymmetry": 0.41}, "O1": {"Vzz_1e21_V_per_m2": 9.93, "asymmetry": 0.02, "isotope": "17O", "quadrupole_coupling_size_MHz": 6.15, "highest_NQR_line_MHz": 1.84}, "O2": {"Vzz_1e21_V_per_m2": 7.46, "asymmetry": 0.01, "isotope": "17O", "quadrupole_coupling_size_MHz": 4.62, "highest_NQR_line_MHz": 1.38}, "O3": {"Vzz_1e21_V_per_m2": 7.28, "asymmetry": 0.08, "isotope": "17O", "quadrupole_coupling_size_MHz": 4.5, "highest_NQR_line_MHz": 1.35}, "O4": {"Vzz_1e21_V_per_m2": 5.47, "asymmetry": 0.9, "isotope": "17O", "quadrupole_coupling_size_MHz": 3.39, "highest_NQR_line_MHz": 0.911}, "O5": {"Vzz_1e21_V_per_m2": 5.86, "asymmetry": 0.85, "isotope": "17O", "quadrupole_coupling_size_MHz": 3.63, "highest_NQR_line_MHz": 0.983}, "O6": {"Vzz_1e21_V_per_m2": 5.91, "asymmetry": 0.86, "isotope": "17O", "quadrupole_coupling_size_MHz": 3.66, "highest_NQR_line_MHz": 0.989}}}, "ground_state": {"method": "r²SCAN+U", "program": "dft", "energy_above_hull_meV_per_atom": 11, "magnetic_order": "antiferromagnetic", "kind_of_order_is_decided_in_this_method": false}, "notes_on_the_results": {"notes": ["By Löwdin's projections, Al1's p orbital along the axis of Vzz holds 0.36 electrons, and the two across it 0.41 each on average; Al2's p orbital along the axis of Vzz holds 0.38 electrons, and the two across it 0.37 each on average. These counts move charge from anions to cations, so they compare only between sites with like neighbours, and to about 0.03 electron. In our tests an imbalance of under 0.2 electron followed the gradient poorly.", "Where the asymmetry is near 1, Vzz's sign and axis say little.", "The remaining notes are on the crystal's structure and ground state.", "Its volume ends 5% larger than in the measured structure from which it began, which is beyond the usual error.", "The magnetic order is undecided, since the lowest states are too close to rank with confidence.", "The gap depends on the order: in r²SCAN+U and on the same k-points, another state, with a net moment of 5.0 μB per formula unit, has a gap that is 0.11 eV narrower."]}, "run_times": {"this_property": ["r²SCAN+U single point with electric field gradients (58 atoms, 60 k-points, spin-polarised): 1.8 min on 16 vCPUs (AMD EPYC).", "r²SCAN+U single point (58 atoms, 60 k-points, spin-polarised): 2.5 min on 16 vCPUs (AMD EPYC).", "Together these used 69 vCPU-minutes."]}}